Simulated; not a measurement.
{"material": "amorphous SiO₂/largely crystalline HfO₂ with an oxide layer of 50% Sc and 50% Tc", "family": "dipole layers between amorphous silica and largely crystalline hafnia", "design": {"dopant": "Sc", "codopant": "Tc", "share": 50}, "added_cations_1e14_per_cm2": {"Sc": 3.63, "Tc": 3.63}, "method": "Learned potentials made this structure. NEP89 quenched the two films, and PET-MAD relaxed them, and then, with every mass set to 25 u, melted the middle of the stack at 5000 K, held it at 3200 K for 4.5 ps, cooled it to 1400 K in 9 ps and then to 100 K, and relaxed it. r²SCAN at 500 eV (PAW, Γ point, dipole correction) then relaxed it for up to 12 steps, towards 0.12 eV/Å. Atoms tagged 0 stayed where the potentials put them, and those tagged 2 moved as one body. The undoped stacks' and crystalline oxides' values were calculated beforehand in the DFT code, with the same PAW files. A threshold shift is the vacuum step of a blank, which is the same stack with a layer of HfO₂, less this stack's. In trials with Tc alone, no chain of bonds joined the silica to the hafnia in 8 of 11 cells. The shift of such a cell is that of two separate faces with the oxide between them, and not of a bonded gate stack.", "check_against_measurements": "This method missed its check: for six elements, differences between mean shifts were 0.32 V off, where 0.25 was allowed and predicting no change gives 0.44. That supports a large change's direction, and not its size. The other quantities are unchecked. Measured with Sc alone, in other stacks: −0.05 V for a whole film of its oxide, with fixed charge taken out (Adachi et al., ECS Transactions 11(4), 157, 2007). No measured shift was compared for Tc.", "limits": "There is no silicon channel, gate metal or fixed charge, and the layer was put at the interface by hand. The potentials have no explicit long-range electrostatics. PET-MAD's energies favour large dipoles more than r²SCAN's do, so it probably exaggerates differences between layers. The slab's free faces can set its gap. The melt's height is fixed by an assumed volume for each oxide, which the added thickness mostly repeats.", "note": "This is one small glass. Its step scatters from glass to glass by 0.6 to 1.2 V, depending on the layer, so only the mean of many is a prediction. A state's shares are as the DFT code divides it among the atoms, and another division would give other shares.", "zero_of_the_shifts": "The blank only adds HfO₂ to HfO₂, which should shift nothing, yet its vacuum step lies 0.26 ± 0.05 V from that of the stack with no layer, for an unknown cause. So the zero of these shifts is unsure by about that much, and those from the blank were mostly more negative than the measured ones. This layer's mean shift is negative from the blank and positive from the stack with no layer, so the calculation doesn't show which way it moves a threshold.", "threshold_shift_of_all_cells_V": {"mean": -0.241, "standard_error": 0.084, "cells": 105, "mean_from_the_stack_with_no_layer": 0.039}, "r2SCAN": {"vacuum_step_hafnia_less_silica_eV": -0.73, "slab_gap_eV": 0.938, "highest_filled_state_shares": {"Si": 0.0, "O": 0.95, "Hf": 0.05, "Tc": 0.0, "Sc": 0.0}, "lowest_empty_state_shares": {"Si": 0.0, "O": 0.49, "Hf": 0.01, "Tc": 0.48, "Sc": 0.02}, "threshold_shift_V": -1.292, "largest_force_left_eV_per_angstrom": 0.1, "dopants": {"Sc": {"effective_coordination_number": 4.48, "oxygen_bond_angstrom": 2.021, "share_of_its_oxygens_on_Si": 0.37, "share_of_its_oxygens_on_Hf": 0.42}, "Tc": {"effective_coordination_number": 3.91, "oxygen_bond_angstrom": 1.716, "share_of_its_oxygens_on_Si": 0.12, "share_of_its_oxygens_on_Hf": 0.25}}, "Si_O_Si_bridges": 43, "oxygens_on_one_Si": 10, "O_O_bonds": 0}, "structure_from_the_learned_potentials": {"cell_angstrom": [10.5, 10.5, 31.0], "elements": "Si O Si O Si O Si Si O O O Si O Si O O O Si O O O O Si O Si O O O O Si O O O O O O Si Si Si Si Si O O O O O Si O O O O O O O O O Si O O O Si Si O O O Si O Si O O Si Si O O Hf Hf O O Hf O Hf O O O O Hf Hf O Hf O Hf O O Hf O O O O O Hf O Hf O O O O Hf O O O O Hf O O Hf O O Hf Hf O O Hf O Hf Hf O Hf O O O Hf O O O Hf O O O O O O Hf Hf O O Tc O O O O O O O Sc O O O O Tc O O Sc O O O O Tc Tc O Sc Sc O", "tags": "0101000011111101111111011001100100101110100001111000001000010100110100101212211221211221122211122111212111112212111122111222121212212212221212221111111111111111111111111111", "positions_angstrom": [[3.743, 9.258, 7.461], [5.707, 3.444, 10.849], [0.996, 9.025, 6.619], [3.488, 2.235, 11.233], [5.669, 6.847, 7.627], [3.729, 0.395, 7.674], [1.188, 6.043, 6.3], [9.689, 3.949, 6.068], [9.274, 9.107, 12.694], [9.677, 6.268, 19.356], [7.477, 3.565, 12.764], [8.702, 1.432, 9.536], [1.754, 6.877, 10.079], [1.834, 5.325, 10.604], [6.398, 7.084, 9.052], [7.449, 7.368, 13.458], [2.462, 2.073, 13.782], [6.408, 2.525, 16.886], [0.468, 4.608, 10.018], [9.094, 0.346, 10.674], [7.114, 1.884, 15.44], [3.27, 10.47, 12.46], [3.985, 4.706, 6.421], [8.82, 1.126, 13.219], [3.6, 1.529, 12.666], [5.349, 4.508, 5.496], [6.988, 3.467, 7.329], [8.388, 2.85, 10.319], [5.022, 1.821, 13.408], [10.188, 5.199, 8.734], [9.614, 4.097, 7.696], [0.667, 0.323, 12.452], [8.946, 6.193, 9.019], [3.477, 3.138, 6.66], [1.635, 5.282, 12.211], [4.702, 2.614, 8.741], [5.529, 1.508, 14.916], [8.727, 7.65, 12.39], [4.261, 3.248, 10.198], [4.295, 1.884, 7.357], [7.269, 3.703, 11.194], [2.595, 9.152, 6.312], [4.532, 5.652, 7.672], [8.241, 4.316, 5.363], [0.747, 9.041, 8.23], [3.208, 4.526, 10.144], [0.378, 5.417, 13.266], [8.049, 7.734, 10.937], [9.79, 6.482, 12.598], [8.18, 1.117, 6.325], [0.695, 7.567, 5.953], [9.844, 1.242, 8.334], [0.072, 10.287, 6.131], [0.232, 5.026, 5.482], [1.539, 9.333, 10.698], [2.716, 5.594, 5.896], [6.854, 4.629, 6.178], [5.634, 1.477, 6.544], [7.288, 1.22, 8.736], [5.225, 10.487, 15.257], [9.772, 1.103, 6.683], [9.559, 0.146, 12.229], [5.046, 8.304, 7.124], [3.22, 8.6, 8.854], [7.39, 5.267, 10.804], [7.66, 6.55, 9.91], [6.85, 6.189, 6.688], [1.737, 8.384, 9.434], [0.929, 5.877, 7.911], [10.278, 2.436, 5.884], [1.84, 9.706, 12.228], [7.044, 1.832, 7.24], [3.813, 8.314, 21.984], [3.033, 3.039, 23.624], [10.109, 8.141, 20.193], [1.784, 6.531, 25.21], [5.888, 4.786, 25.634], [4.887, 7.432, 14.855], [3.021, 10.111, 21.484], [0.638, 4.782, 25.637], [1.785, 3.034, 25.21], [4.304, 1.218, 21.865], [8.283, 3.033, 23.625], [7.118, 1.44, 20.975], [0.128, 8.624, 17.987], [9.696, 8.281, 24.106], [7.035, 3.034, 25.211], [1.23, 6.853, 20.639], [8.333, 3.076, 21.495], [0.64, 8.282, 25.631], [4.447, 8.286, 24.106], [5.562, 10.035, 23.821], [9.627, 4.61, 21.983], [2.75, 2.923, 21.493], [3.647, 0.051, 19.47], [0.64, 1.284, 25.633], [8.282, 6.537, 23.624], [8.321, 9.912, 16.845], [9.031, 3.723, 19.602], [2.05, 10.001, 18.31], [3.081, 4.787, 25.583], [2.976, 6.486, 21.556], [0.31, 6.53, 23.821], [10.168, 4.04, 13.609], [6.017, 9.707, 20.597], [5.67, 8.523, 17.866], [5.412, 1.128, 19.965], [6.199, 1.588, 18.182], [0.313, 3.034, 23.82], [3.031, 10.033, 23.623], [1.218, 10.314, 15.007], [9.697, 4.782, 24.107], [1.438, 9.465, 20.226], [2.583, 1.353, 16.597], [8.049, 10.033, 21.379], [9.599, 8.552, 22.025], [8.332, 1.287, 25.582], [1.784, 10.032, 25.208], [6.07, 7.876, 19.604], [6.762, 4.199, 21.402], [9.953, 5.022, 16.752], [9.698, 1.284, 24.107], [5.889, 1.284, 25.636], [7.033, 6.535, 25.209], [5.341, 4.707, 20.275], [3.082, 8.284, 25.581], [0.332, 4.854, 20.422], [3.081, 1.286, 25.576], [2.062, 6.621, 16.725], [8.329, 4.785, 25.579], [4.447, 4.785, 24.107], [4.441, 6.581, 20.098], [8.332, 8.284, 25.583], [8.281, 10.035, 23.625], [8.366, 5.116, 18.304], [5.561, 3.034, 23.822], [3.032, 6.534, 23.624], [5.89, 8.287, 25.633], [4.295, 3.002, 19.955], [0.308, 10.033, 23.821], [7.219, 3.84, 17.249], [4.449, 1.284, 24.105], [7.035, 10.034, 25.212], [5.561, 6.536, 23.819], [1.864, 4.742, 21.764], [1.557, 1.461, 15.25], [0.962, 6.094, 14.633], [1.764, 1.129, 21.787], [7.947, 8.153, 20.167], [9.362, 10.158, 19.923], [9.43, 1.304, 21.943], [9.973, 8.303, 15.325], [2.756, 9.042, 16.618], [8.686, 2.821, 14.068], [1.097, 2.955, 20.279], [6.457, 5.163, 14.934], [1.482, 4.722, 18.419], [4.969, 2.579, 16.056], [1.224, 5.101, 16.756], [6.686, 5.841, 19.131], [0.822, 0.892, 18.384], [0.312, 1.049, 20.338], [5.139, 5.826, 12.639], [0.019, 2.118, 15.568], [1.882, 8.439, 13.214], [2.01, 3.884, 15.882], [9.237, 8.519, 16.87], [5.985, 6.422, 13.942], [8.23, 7.147, 17.169], [4.701, 8.945, 16.265], [1.572, 7.994, 15.053], [4.247, 4.801, 21.966]]}, "structure_after_r2SCAN": {"cell_angstrom": [10.5, 10.5, 31.0], "elements": "Si O Si O Si O Si Si O O O Si O Si O O O Si O O O O Si O Si O O O O Si O O O O O O Si Si Si Si Si O O O O O Si O O O O O O O O O Si O O O Si Si O O O Si O Si O O Si Si O O Hf Hf O O Hf O Hf O O O O Hf Hf O Hf O Hf O O Hf O O O O O Hf O Hf O O O O Hf O O O O Hf O O Hf O O Hf Hf O O Hf O Hf Hf O Hf O O O Hf O O O Hf O O O O O O Hf Hf O O Tc O O O O O O O Sc O O O O Tc O O Sc O O O O Tc Tc O Sc Sc O", "tags": "0101000011111101111111011001100100101110100001111000001000010100110100101212211221211221122211122111212111112212111122111222121212212212221212221111111111111111111111111111", "positions_angstrom": [[3.743, 9.258, 7.461], [5.721, 3.833, 10.628], [0.996, 9.025, 6.619], [3.56, 2.476, 11.209], [5.669, 6.847, 7.627], [3.729, 0.395, 7.674], [1.188, 6.043, 6.3], [9.689, 3.949, 6.068], [9.242, 9.391, 12.651], [9.679, 6.607, 19.27], [7.417, 3.469, 12.601], [8.69, 1.588, 9.499], [1.659, 6.968, 10.092], [1.805, 5.419, 10.596], [6.398, 7.084, 9.052], [7.533, 7.564, 13.338], [2.37, 2.377, 13.662], [6.416, 2.893, 16.849], [0.458, 4.647, 10.04], [9.064, 0.671, 10.762], [7.091, 2.214, 15.403], [3.319, 10.736, 12.431], [3.985, 4.706, 6.421], [9.068, 1.382, 13.386], [3.588, 1.805, 12.651], [5.349, 4.508, 5.496], [6.988, 3.467, 7.329], [8.349, 3.09, 10.101], [4.965, 2.141, 13.433], [10.188, 5.199, 8.734], [9.614, 4.097, 7.696], [0.738, 0.536, 12.339], [8.946, 6.193, 9.019], [3.477, 3.138, 6.66], [1.646, 5.414, 12.211], [4.702, 2.614, 8.741], [5.502, 1.825, 14.925], [8.793, 7.929, 12.256], [4.269, 3.436, 10.105], [4.295, 1.884, 7.357], [7.276, 3.883, 11.083], [2.595, 9.152, 6.312], [4.532, 5.652, 7.672], [8.241, 4.316, 5.363], [0.747, 9.041, 8.23], [3.17, 4.673, 10.048], [0.38, 5.736, 13.222], [8.121, 7.962, 10.794], [9.93, 6.837, 12.429], [8.18, 1.117, 6.325], [0.695, 7.567, 5.953], [9.844, 1.242, 8.334], [0.072, 10.287, 6.131], [0.232, 5.026, 5.482], [1.639, 9.462, 10.674], [2.716, 5.594, 5.896], [6.854, 4.629, 6.178], [5.634, 1.477, 6.544], [7.288, 1.22, 8.736], [5.231, 10.794, 15.244], [9.772, 1.103, 6.683], [9.623, 0.425, 12.266], [5.046, 8.304, 7.124], [3.22, 8.6, 8.854], [7.519, 5.493, 10.989], [7.705, 6.667, 9.914], [6.85, 6.189, 6.688], [1.738, 8.454, 9.448], [0.929, 5.877, 7.911], [10.278, 2.436, 5.884], [1.916, 9.932, 12.18], [7.044, 1.832, 7.24], [3.806, 8.659, 21.925], [3.0, 3.39, 23.572], [10.092, 8.475, 20.156], [1.751, 6.882, 25.159], [5.854, 5.136, 25.583], [5.094, 7.645, 14.861], [3.002, 10.453, 21.452], [0.604, 5.133, 25.585], [1.752, 3.384, 25.159], [4.285, 1.562, 21.81], [8.249, 3.384, 23.573], [7.105, 1.779, 20.933], [0.045, 8.946, 17.908], [9.663, 8.632, 24.055], [7.001, 3.385, 25.159], [1.205, 7.189, 20.6], [8.3, 3.42, 21.459], [0.607, 8.633, 25.579], [4.414, 8.636, 24.054], [5.528, 10.386, 23.769], [9.602, 4.954, 21.923], [2.734, 3.275, 21.44], [3.67, 0.365, 19.428], [0.606, 1.635, 25.582], [8.248, 6.887, 23.572], [8.235, 10.253, 16.826], [9.0, 4.054, 19.542], [2.102, 10.27, 18.298], [3.047, 5.138, 25.531], [2.958, 6.832, 21.513], [0.277, 6.881, 23.769], [10.013, 4.451, 13.575], [6.024, 10.055, 20.558], [5.62, 8.878, 17.838], [5.403, 1.48, 19.936], [6.243, 1.992, 18.17], [0.279, 3.385, 23.768], [2.998, 10.384, 23.571], [1.096, 10.686, 14.954], [9.664, 5.132, 24.056], [1.444, 9.762, 20.176], [2.569, 1.776, 16.441], [8.051, 10.387, 21.326], [9.576, 8.902, 21.969], [8.298, 1.638, 25.53], [1.75, 10.383, 25.156], [6.051, 8.229, 19.578], [6.726, 4.527, 21.325], [9.931, 5.386, 16.685], [9.664, 1.635, 24.055], [5.856, 1.634, 25.584], [7.0, 6.885, 25.158], [5.308, 5.056, 20.211], [3.048, 8.635, 25.529], [0.311, 5.196, 20.381], [3.048, 1.636, 25.524], [1.957, 7.043, 16.72], [8.295, 5.136, 25.527], [4.414, 5.136, 24.056], [4.415, 6.932, 20.038], [8.299, 8.635, 25.531], [8.248, 10.386, 23.573], [8.346, 5.451, 18.281], [5.528, 3.385, 23.77], [2.999, 6.885, 23.572], [5.857, 8.637, 25.582], [4.276, 3.342, 19.904], [0.275, 10.384, 23.769], [7.21, 4.24, 17.115], [4.416, 1.635, 24.053], [7.002, 10.385, 25.16], [5.527, 6.887, 23.768], [1.842, 5.084, 21.709], [1.477, 1.826, 15.168], [0.925, 6.454, 14.579], [1.742, 1.478, 21.703], [7.943, 8.491, 20.084], [9.374, 10.497, 19.863], [9.42, 1.653, 21.872], [9.869, 8.675, 15.254], [2.761, 9.402, 16.526], [8.645, 3.119, 14.044], [1.096, 3.312, 20.195], [6.458, 5.252, 14.559], [1.483, 5.068, 18.353], [4.955, 2.9, 16.057], [1.192, 5.476, 16.71], [6.678, 6.191, 19.087], [0.919, 1.184, 18.309], [0.307, 1.413, 20.252], [5.088, 6.298, 12.46], [0.007, 2.582, 15.567], [1.949, 8.729, 13.237], [2.028, 4.328, 15.789], [9.164, 8.87, 16.808], [6.039, 6.665, 13.774], [8.155, 7.51, 17.1], [4.71, 9.221, 16.198], [1.492, 8.363, 15.054], [4.224, 5.152, 21.901]]}, "run_times": ["melt and quench of 2 cells with the learned potential PET-MAD, 64 runs (172 atoms): 2,296 to 7,483 s each on 4 vCPUs (AMD EPYC, Intel Xeon).", "r²SCAN relaxation, 128 runs (172 atoms): 174 to 1,281 s each on 16 vCPUs (AMD EPYC, Intel Xeon).", "HSE06 single point, 4 runs (172 atoms): 741 to 2,002 s each on 16 vCPUs (AMD EPYC, Intel Xeon)."]}